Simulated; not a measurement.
{"formula": "PdGa2Al", "space_group": "Cmcm", "property": "plasma frequency and Fermi velocity", "method": {"name": "r²SCAN", "program": "The DFT code and BoltzTraP2 26.3.1", "known_error": "In our tests on 28 metals, its plasma frequencies missed the measured ones by 13% in the median and were mostly too high, most of all in the magnets Fe and FeSn, at 1.7 and 2.6 times the measured."}, "notes": ["BoltzTraP2 interpolated the bands from 276 irreducible k-points. The sums over the Fermi surface are at 300 K, without spin–orbit coupling. The plasma frequency is Drude's, unscreened. All electrons are taken to have one mean free path λ, which isn't calculated. Correlations that make electrons heavier are left out."], "values": {"plasma_frequency_eV": 5.81, "rms_fermi_velocity_1e5_m_per_s": 9.75, "resistivity_times_mean_free_path_1e-16_ohm_m2": 14.7, "lowest_plasma_frequency_eV": 5.16, "highest_plasma_frequency_eV": 6.65, "resistivity_times_mean_free_path_along_best_axis_1e-16_ohm_m2": 11.2, "resistivity_times_mean_free_path_along_worst_axis_1e-16_ohm_m2": 17.5}, "structure": {"cell": {"a": 3.723, "b": 8.756, "c": 8}, "sites": [["Pd", "4c", 0, 0.2113, 0.25], ["Ga", "8f", 0, 0.3613, 0.538], ["Al", "4c", 0, 0.9225, 0.25]], "relaxed_in": "r²SCAN", "starting_structure": "a calculated one from the Alexandria database"}, "ground_state": {"method": "r²SCAN", "program": "dft", "energy_above_hull_meV_per_atom": 106, "magnetic_order": "none"}, "notes_on_the_results": {"notes": ["The plasma frequency is 6.65 eV along a, 5.50 along c and 5.16 along b, with a root mean square of 5.81. On their own k-mesh, these sums have 0.22 states per eV and atom at the Fermi level.", "The resistivity times λ is 11.2 × 10⁻¹⁶ Ω m² along a, 17.3 along c and 17.5 along b, with a harmonic mean of 14.7."]}, "run_times": {"this_property": ["r²SCAN single point with band energies (8 atoms, 384 k-points, bands at 124 k-points): 20 s on 4 vCPUs (AMD EPYC).", "r²SCAN single point with band energies, 2 runs (8 atoms, 384 k-points): 10 s (bands at 276 k-points) and 14 s (bands at 320 k-points) on 16 vCPUs (AMD EPYC).", "BoltzTraP2, band interpolation and Boltzmann transport, 2 runs (8 atoms, 4 bands): 9 s (276 irreducible k-points) and 11 s (124 irreducible k-points) on 4 vCPUs (AMD EPYC).", "Together these used 9.1 vCPU-minutes."]}}